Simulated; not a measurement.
{"series": "XPS lines: interstitial H in a stack of amorphous HfO₂ on amorphous In₃GaZn₂O₈, by its depth at interface 1, amorphous In₃GaZn₂O₈ under amorphous HfO₂", "what_changes": "its depth. The atom with the hole differs too, as each member says", "about": "These values are gathered from the members' own records, and the series may have further members that aren't given here. A pair of members is compared in the methods that have both. The methods disagree on it if two put it in opposite orders, each by more than any stated margin, and it's otherwise too close to tell if one is within that margin. Signs are counted likewise. A percentage is null where the mean size is within the margin. Agreement between methods doesn't show that they're right.", "quantities": [{"quantity": "the change that the defect makes in an atom's O 1s binding energy, in eV, with the defect in charge +1", "methods_and_checks": ["XPS binding energies by ΔSCF in VASP 6.6.1, with plane waves to 420 eV and PAW potentials, in the screened hybrid HSE06, the meta-GGA r²SCAN and the GGA PBEsol, each self-consistent. A binding energy is the total energy with one core electron taken from one atom, less the ground state's, with the atoms held. The valence electrons relax about the hole. The hole is spherical and has no spin, and the other core electrons are frozen, so there are no multiplets, spin–orbit splittings, satellites or widths. The structures were relaxed beforehand in our DFT code's HSE06. The runs have the one k-point (¼, ¼, ¼). The electron leaves the cell, and the hole's periodic images are removed by this study's own solution of Komsa and Pasquarello's model, with the layers' calculated optical permittivities. That leaves a lone hole at its nearest interface, with the thick layer on each side going on for ever, and with any layer of under 8.5 Å between them as it is. No layer has free carriers. The defect has the lowest form that a search found near its site, from starts that were built by rule or proposed by learned potentials. It's named as it was built, and its bonds show what it became. Only a few of the added and near atoms have a hole. Most near ones were picked for a bond to an added atom or for the largest change of their potential in our DFT code, so they aren't typical. Each charge has the spin that a search for lower electronic states found in our DFT code, and keeps it with the hole. Of the charges that stayed at the defect, those given are up to three that HSE06 has lowest as the Fermi level crosses the upper half of the gap of amorphous In₃GaZn₂O₈, with the one at its top, and the neutral one of a bare O vacancy. None under −4 was tried, and those over +4 only for some impurities and added protons. The defect's own images are removed by that model too, with static permittivities, and its cell is lined up with the clean stack at the far atoms. Each binding energy is calculated as a difference from the same line in a gas, and put on an absolute scale by the measured O 1s at 539.9 eV in H₂O (as given in Huang, J. Chem. Theory Comput., 20, 7990, 2024). A shift uses no measured value. The valence edge of amorphous In₃GaZn₂O₈ is its bulk's, at the layer's middle in the clean stack, in each functional's own bands, and a crystal's includes spin–orbit coupling. Its distance from this cell's last filled level is our DFT code's, with r²SCAN's for PBEsol. A measurement from the Fermi level is higher by that level's height over the edge. Against measurements, this study's HSE06 values (r²SCAN's at metals) were off on average by 0.32 eV (28.4%) in 55 shifts of atoms at interfaces or defects (with the right sign in 50 of the 51 of 0.3 eV or more), 0.33 eV (12.1%) in 16 shifts between layers (with the right sign in 16 of the 16 of 0.3 eV or more) and 0.42 eV (42% of a typical shift of 1 eV) in 38 lines counted from another element's or from a metal's Fermi level. Our marks are 25% with nine right signs in ten for each of the first two groups, and 0.5 eV for the third. By those, the first misses. Without GeO₂'s values, whose miss led us to change Ge's PAW file, the first group was 0.29 eV (26.6%) off, and the first misses. 49 more measured values have no calculated one. A measured peak's assignment to a bonding is itself often inferred, and some were measured on another shell, as Ga's and Ge's 3d. Of the shifts in the first two groups, O's 12 were 0.50 eV (32.1%) off. As a test of the frozen core, HSE06's shifts between gas molecules were set against all-electron ΔSCF in PySCF: O 1s was, on average over 15 shifts, 0.02 eV (1%) off. Each value is one atom's, in one small model, and atoms of one bonding differ by a few tenths of an eV in a glass. The core is frozen but for the hole."], "members": [{"member": "interstitial H, 3.2 Å into the amorphous In₃GaZn₂O₈ from interface 1: O209, bonded to the added H, with bonds to two In, one H and one Zn", "HSE06": 2.0, "r²SCAN": 1.96, "PBEsol": 1.76}, {"member": "interstitial H, 0.2 Å into the amorphous HfO₂ from interface 1: O109, bonded to the added H, with bonds to two Hf, one H and one Zn"}, {"member": "interstitial H, 6.2 Å into the amorphous In₃GaZn₂O₈ from interface 2: O123, bonded to the added H, with bonds to one Ga, one H and one In", "HSE06": 1.28, "r²SCAN": 1.27, "PBEsol": 1.14}]}]}